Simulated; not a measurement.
{"formula": "ZrSi2", "space_group": "Cmcm", "property": "relaxed structure and ground state", "method": {"name": "vdW-DF2", "program": "VASP 6.6.1", "in_general": "The crystal is relaxed with density functional theory in VASP, a plane-wave PAW code, using vdW-DF2, a nonlocal van der Waals functional, with spin. DFT starts from a learned potential's guess (PET-MAD or PET-OMat) where that lies near the starting structure, and from the starting structure too where the guess goes far. A few collinear magnetic orders are tried wherever a moment survives, and the relaxation keeps the starting symmetry unless such an order lowers it. All this is at 0 K, for perfectly ordered crystals, without zero-point energy, spin–orbit coupling or a Hubbard U. VASP gives the energies, forces and stresses, and our own optimiser moves the atoms and the cell, with the stress corrected for the finite cutoff."}, "structure": {"cell": {"a": 3.775, "b": 15.393, "c": 3.733}, "sites": [["Zr", "4c", 0, 0.1076, 0.25], ["Si", "4c", 0, 0.4492, 0.25], ["Si", "4c", 0, 0.7497, 0.25]], "relaxed_in": "vdW-DF2", "starting_structure": "a measured one from the Crystallography Open Database", "before_relaxation": {"space_group": "Cmcm", "cell": {"a": 3.706, "b": 14.735, "c": 3.672}, "sites": [["Zr", "4c", 0, 0.1054, 0.25], ["Si", "4c", 0, 0.4478, 0.25], ["Si", "4c", 0, 0.7504, 0.25]]}}, "values": {"volume_Å3_per_atom": 18.08, "density_g_per_cm3": 4.51, "formation_energy_eV_per_atom": -0.34, "band_gap_eV": 0.0, "magnetic_order": "none"}, "measured": ["Measured at an unlisted temperature: a = 3.706 Å, b = 14.735 Å and c = 3.672 Å (Zatorska et al., Journal of Alloys and Compounds 346, 154, 2002; COD 1532424). The relaxed volume is 8.2% larger. In the measured cell, the relaxed fractional coordinates put every atom within 0.04 Å of its measured place."], "notes_on_the_results": {"notes": ["Relaxed ZrSi₂: space group Cmcm, 6 atoms in the primitive cell, 18.08 Å³ per atom, 4.51 g/cm³", "Neighbours: Zr has 10 Si at 2.79 to 3.08 Å. Si1 has 2 Si at 2.43 Å (100° apart) and 6 Zr (4 at 2.79 and 2 at 3.08 Å). Si2 has 4 Si at 2.65 Å and 4 Zr (2 at 2.88 and 2 at 2.89 Å). The shortest Zr–Zr distance is 3.73 Å.", "Formation energy: −0.340 eV per atom, from hcp Zr (space group P6_3/mmc) and Si (space group Fd-3m).", "Magnetism: no moments. No lower state came from starting with parallel spins.", "Band gap (vdW-DF2): none, so it is a metal. The density of states at the Fermi level, averaged over about 0.1 eV, is 0.31 per eV per atom."]}, "run_times": {"this_calculation": ["VASP, vdW-DF2 single point, 4 runs (6 atoms): from 27 s (48 k-points, spin-polarised, light settings) to 1.9 min (200 k-points, spin-polarised, light settings) on 16 vCPUs, summing to 3.7 min.", "The learned potential PET-OMat, finite-difference Hessian to precondition DFT's relaxation (6 atoms): 10 s on 4 vCPUs (Intel Xeon).", "VASP, vdW-DF2 relaxation (6 atoms, 216 k-points, 4 steps): 2.5 min on 16 vCPUs (AMD EPYC).", "VASP, vdW-DF2 single point with band energies (6 atoms, 432 k-points, bands at 200 k-points): 2.7 min on 16 vCPUs (AMD EPYC).", "Together these used 2.4 vCPU-hours."]}}